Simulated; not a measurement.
{"formula": "LaAuBi", "space_group": "C2/m", "property": "plasma frequency and Fermi velocity", "method": {"name": "r²SCAN+rVV10", "program": "The DFT code and BoltzTraP2 26.3.1", "known_error": "In our tests on 28 metals, its plasma frequencies missed the measured ones by 13% in the median and were mostly too high, most of all in the magnets Fe and FeSn, at 1.7 and 2.6 times the measured."}, "notes": ["BoltzTraP2 interpolated the bands from 2528 irreducible k-points. The sums over the Fermi surface are at 300 K, without spin–orbit coupling. The plasma frequency is Drude's, unscreened. All electrons are taken to have one mean free path λ, which isn't calculated. Correlations that make electrons heavier are left out."], "caution": "The crystal's structure or ground state is in some doubt; see the notes after the results.", "values": {"plasma_frequency_eV": 1.96, "rms_fermi_velocity_1e5_m_per_s": 3.51, "resistivity_times_mean_free_path_1e-16_ohm_m2": 51.9, "lowest_plasma_frequency_eV": 1.56, "highest_plasma_frequency_eV": 2.39, "resistivity_times_mean_free_path_along_best_axis_1e-16_ohm_m2": 38.9, "resistivity_times_mean_free_path_along_worst_axis_1e-16_ohm_m2": 67.9}, "structure": {"cell": {"a": 12.055, "b": 4.541, "c": 7.638, "beta": 127.62}, "sites": [["La", "4i", 0.0449, 0, 0.2873], ["Au", "4i", 0.362, 0, 0.9152], ["Bi", "4i", 0.3206, 0, 0.2846]], "relaxed_in": "r²SCAN+rVV10", "starting_structure": "a calculated one from the Alexandria database"}, "ground_state": {"method": "r²SCAN+rVV10", "program": "dft", "energy_above_hull_meV_per_atom": 109, "magnetic_order": "none"}, "notes_on_the_results": {"notes": ["The plasma frequency is 2.39 eV at 3° from the normal to the bc plane, 1.84 along b and 1.56 at 3° from c, with a root mean square of 1.96. On their own k-mesh, these sums have 0.33 states per eV and atom at the Fermi level.", "The resistivity times λ is 38.9 × 10⁻¹⁶ Ω m² at 6° from the normal to the bc plane, 57.6 along b and 67.9 at 6° from c, with a harmonic mean of 51.9.", "The remaining notes are on the crystal's structure and ground state.", "Another structure of this formula, one built by analogy with a form of LaAuSb, in space group P6_3/mmc, lies 78 meV per atom below the crystal."]}, "run_times": {"this_property": ["r²SCAN+rVV10 single point with band energies, 8 runs (6 atoms, 288 k-points): from 12 s (bands at 320 k-points) to 31 s (bands at 1,264 k-points) on 16 vCPUs, summing to 2.9 min.", "BoltzTraP2, band interpolation and Boltzmann transport, 4 runs (6 atoms): from 2 s (3 bands, 128 irreducible k-points) to 29 s (4 bands, 2,528 irreducible k-points) on 4 vCPUs (AMD EPYC), summing to 41 s.", "Together these used 50 vCPU-minutes."]}}